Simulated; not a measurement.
{"formula": "LaAgGeTe3", "space_group": "P2_1/m", "property": "lattice thermal conductivity", "of": {"temperature_K": 600}, "method": {"name": "the phonons' Boltzmann equation with three-phonon, four-phonon and isotope scattering, and wave-like tunnelling between branches, on forces from r²SCAN+rVV10", "program": "The DFT code, phono3py 4.13 and FourPhonon 1.3, with our own scripts for the force constants", "known_error": "In our tests near 300 K, some in PBEsol, crystals that were too anharmonic for this method or had imaginary modes came out at 0.3 to 4 times the measured value."}, "notes": ["The crystal is taken as perfectly ordered, and any mixing of its elements on one kind of site, as in a solid solution, would usually lower the conductivity, and greatly if their masses differ widely.", "An element's sites are numbered in the order in which the structure lists them.", "Wavevectors q are in the reciprocal axes of the conventional cell.", "The values leave out spin–orbit coupling.", "The remaining notes are on the crystal's structure and ground state.", "r²SCAN+rVV10 puts Cu's and Ag's filled d levels too high, so such a compound's gap is typically 0.6 to 1.1 eV too narrow, and can close."], "caution": "Some of these results are doubtful; see the notes after them.", "values": {"conductivity_W_per_m_K": null}, "structure": {"cell": {"a": 8.71, "b": 4.312, "c": 9.617, "beta": 103.24}, "sites": [["Ag", "2e", 0.0816, 0.25, 0.079], ["La", "2e", 0.1848, 0.25, 0.7436], ["Ge", "2e", 0.6651, 0.25, 0.6423], ["Te", "2e", 0.1004, 0.25, 0.3771], ["Te", "2e", 0.5694, 0.25, 0.344], ["Te", "2e", 0.7354, 0.25, 0.9932]], "relaxed_in": "r²SCAN+rVV10", "starting_structure": "a calculated one from the Alexandria database"}, "ground_state": {"method": "r²SCAN+rVV10", "program": "dft", "energy_above_hull_meV_per_atom": 63, "magnetic_order": "none"}, "notes_on_the_results": {"notes": ["The conductivity isn't settled, since in displacements as large as thermal motion's at 600 K the cubic forces are 33.8% of the harmonic ones, and we trust force constants of the lattice at rest only up to 30%. The fitted force constants give no imaginary phonon.", "Its phonons' widths are on average 11.7% of their frequencies, where we trust this perturbation theory only up to 8%. Without four-phonon scattering, whose calculated rates are unsure once they are so high, the mean width would be 7.4%. The solution itself came to 0.55 W/(m K), as a mean over directions. That and the figures below may be far off, and count as no values. In our tests, crystals that were too anharmonic mostly came out at 0.4 to 0.9 times their measured conductivities, but CuI at 4 times. The force constants were fitted to the forces in 118 randomly displaced supercells, with Born charges found by perturbation theory with r²SCAN.", "By direction, the solution came to 0.44 W/(m K) along a, 0.75 along b and 0.49 along c, and its principal values are 0.41, 0.50 and 0.75. The lowest lies 20° from the normal to b and c.", "The heat capacity is 1.41 MJ/(m³ K). In displacements as large as classical thermal motion's, the cubic forces are 34% of the harmonic ones. The strongest bonds set that figure, which says little of a loosely held atom. Over all the modes, most of which carry little heat, the phonons' widths are on average 11.7% of their frequencies, and would be 7.4% without four-phonon scattering. Four-phonon collisions make 18% of the scattering of those that carry the heat.", "Half of the heat is carried by phonons below 26 cm⁻¹, and nine tenths below 91, in a spectrum that reaches 167. Half is carried by free paths of over 7.9 nm, in modes that hold 0.71% of the heat capacity. Half is carried by phonons that are faster than 1.5 km/s, and half by those that live longer than 4.5 ps. These medians follow whichever modes still carry the heat, so more scattering can raise them.", "By frequency, in steps of 20 cm⁻¹ from zero, the shares of the heat are 34, 35, 13, 5, 6 and 4%, with 3% above 120. By branch, counted from the lowest at each wavevector, the first 6 carry 27, 23, 20, 5, 3 and 2%, and the other 30 together 20%.", "These are the 8 modes with the largest shares of the heat on this mesh of 735 wavevectors, each with its number of equivalent wavevectors, its frequency, speed and lifetime, and their joint share: branch 1 at q = (0, 0, 1/7), ×2, 8 cm⁻¹, 1.5 km/s, 85 ps, 3.1%; branch 1 at q = (1/7, 0, 0), ×2, 9 cm⁻¹, 1.7 km/s, 53 ps, 2.8%; branch 3 at q = (1/7, 0, −1/7), ×2, 22 cm⁻¹, 3.3 km/s, 13 ps, 2.5%; branch 2 at q = (1/7, 1/15, 0), ×4, 13 cm⁻¹, 1.8 km/s, 24 ps, 2.3%; branch 1 at q = (0, 1/15, 0), ×2, 9 cm⁻¹, 1.8 km/s, 39 ps, 2.1%; branch 3 at q = (0, 1/15, 0), ×2, 18 cm⁻¹, 3.5 km/s, 9.8 ps, 2.1%; branch 1 at q = (1/7, 1/15, 0), ×4, 11 cm⁻¹, 1.5 km/s, 31 ps, 2.1%; branch 3 at q = (0, 1/15, 1/7), ×4, 24 cm⁻¹, 3.3 km/s, 6.4 ps, 2.1%. The modes nearest Γ also stand for the longer waves that the mesh misses, so their shares, and those of the lowest frequencies, depend on the mesh. The four-phonon rates are sampled at random, so the lifetime and share of a mode that is scattered mostly that way can be far off.", "It would be 17% higher without four-phonon scattering, the same with one isotope of each element, and the same by relaxation times. Tunnelling between modes gives 40% of it, or 0.22 W/(m K), which is left out of the shares of the heat above. Our own correction for the longest sound waves, which phono3py's mesh samples poorly, gives 8% of the conductivity. In grains of 100 nm, whose walls scatter every phonon, it is 0.50 W/(m K), or 91% as much. That includes 0.22 W/(m K) of tunnelling, which was calculated again with the walls' scattering added to the modes' widths. Of the heat in those grains, tunnelling aside, half is carried below 30 cm⁻¹ and nine tenths below 96, and the lowest three branches carry 65%. With tunnelling, the conductivity within such a grain is 0.40 W/(m K) along a, 0.70 along b and 0.42 along c. Tunnelling isn't calculated again for the mean values without four-phonon scattering and with one isotope of each element, but is held at 0.22 W/(m K).", "By the fitted force constants, the lowest optical mode at Γ is 34 cm⁻¹, moving the atoms mostly along a, with 48% of its kinetic energy on Te (29% on Te3 and 12% on Te1) and 39% on Ag; and the lowest mode of the waves that double the cell, at q = (1/2, 0, 1/2), is 17 cm⁻¹, with 50% of its kinetic energy on Te (33% on Te3 and 14% on Te2) and 37% on Ag. Under 40 cm⁻¹ the fit can be off by tens of cm⁻¹, and can hide a weak instability. A mode can be low because its atoms are heavy, so these shares needn't show which atom is held most loosely.", "At 600 K its phonons are strongly damped. Heat then also shifts their frequencies, which is left out, and can change the value by a third or more.", "A separate calculation of its harmonic spectrum, by frozen waves, found no imaginary mode at its own wavevectors."]}, "run_times": {"this_property": ["Drawing of randomly displaced supercells: 1 s on 4 vCPUs (Intel Xeon).", "r²SCAN+rVV10 single point, 122 runs: from 8 s (36 atoms, 2×2×2 k-mesh) to 2.1 min (60 atoms, 18 k-points) on 16 vCPUs, summing to 55 min.", "r²SCAN DFPT permittivity and Born charges with their ground state (12 atoms, 72 k-points, further k-points of its own for the field's response): 97 s on 16 vCPUs (Intel Xeon).", "phono3py and FourPhonon, phonon Boltzmann transport with three-phonon scattering and randomly sampled four-phonon processes, after a fit of force constants to given forces (12 atoms, 735 three-phonon q-points): 7.9 min on 16 vCPUs (Intel Xeon).", "Together these used 17 vCPU-hours."]}}